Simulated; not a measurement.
{"formula": "C", "space_group": "Fd-3m", "property": "a dopant's or impurity's charge states, levels and formation energy", "of": {"defect": "interstitial Cr"}, "series": ["Guests between the atoms in C (Fd-3m)", "Cr between the atoms in different crystals"], "results": {"r²SCAN": {"method": {"name": "r²SCAN supercell at one k-point, searched from several starting structures in PBEsol, corrected for its size, and set against HSE06's band edges, with the energies of the states that are stable or nearly so from a larger supercell of 280 atoms", "program": "VASP 6.6.1 for the supercells and the alignment of the band edges, and our DFT code for the host's permittivities, gap in HSE06 and competing phases, with our own scripts for the search, the relaxations and the size correction", "known_error": "As it's run here, against 10 measured levels of interstitials (all in Si or Ge), this method was 0.08 eV off on average, or 7% of the gap (18% at worst), where guessing mid-gap is 27% off. Any that it didn't find in the gap (2) count as at its edge. That passed our mark. The tests of the method as it's run here weren't blind: the calculation, and our rules for which values count, were refined after results on those cases had been seen, though nothing was fitted to them. Formation energies were checked only for 8 interstitial 3d metals in Si, and were 0.43 eV (16%) from measured ones on average, and mostly too low.", "formation_energies": "They are VASP's, all lowered by 0.03 eV, which is our DFT code's difference from it on single points at a charge of 0, each with its own elements. That is because VASP's PAW files here are lighter."}, "values": {"host_band_gap_in_HSE06_eV": 5.3, "stable_charges": [2, 1, 0, -1, -2], "transition_levels": [{"charges": "+2/+1", "above_valence_band_eV": 0.6, "below_conduction_band_eV": 4.69}, {"charges": "+1/0", "above_valence_band_eV": 1.33, "below_conduction_band_eV": 3.97}, {"charges": "0/-1", "above_valence_band_eV": 3.8, "below_conduction_band_eV": 1.5}, {"charges": "-1/-2", "above_valence_band_eV": 5.25, "below_conduction_band_eV": 0.05}], "formation_energy_with_fermi_level_at_valence_band_top_eV": {"+2": 13.56, "+1": 14.16, "0": 15.49, "-1": 19.29, "-2": 24.54}, "formation_energy_with_fermi_level_in_mid_gap_eV": 15.49, "growth_for_these_energies": {"favours_the_defect": "most", "chemical_potentials_from_elements_at_0_K_eV": {"Cr": -0.08}, "in_equilibrium_with": ["solid Cr₃C₂ from the Materials Project"]}, "unpaired_electrons": {"+2": 0, "+1": 1, "0": 0, "-1": 1, "-2": null}}, "bader_charges": {"method": "Bader's partition of r²SCAN's density in our DFT code, on VASP's structures and spins, in units of e. They are usually much smaller than formal charges.", "by_the_cell's_charge": {"+2": {"guest": 1.22, "nearest_neighbours": [{"element": "C", "count": 10, "mean_charge": -0.16, "in_the_perfect_crystal": 0.0}]}, "+1": {"guest": 1.2, "nearest_neighbours": [{"element": "C", "count": 10, "mean_charge": -0.16, "in_the_perfect_crystal": 0.0}]}, "0": {"guest": 1.13, "nearest_neighbours": [{"element": "C", "count": 10, "mean_charge": -0.15, "in_the_perfect_crystal": 0.0}]}, "−1": {"guest": 1.1, "nearest_neighbours": [{"element": "C", "count": 10, "mean_charge": -0.15, "in_the_perfect_crystal": 0.0}]}, "−2": {"guest": 1.06, "nearest_neighbours": [{"element": "C", "count": 10, "mean_charge": -0.16, "in_the_perfect_crystal": 0.0}]}}}, "second_code": {"method": "Our DFT code repeated the stable states in r²SCAN as single points on VASP's structures and spins, with its own PAW files and its own energies of the elements. It then searched each for a lower electronic state, with the spin free and the atoms held. The structures, the band edges, any change in a larger supercell and any hydrogen-like estimate are taken from the first calculation, so those aren't checked.", "levels_above_valence_band": {"(+2/+1)": {"VASP_eV": 0.6, "dft_eV": 0.61, "difference_as_percent_of_the_gap": 0.2}, "(+1/0)": {"VASP_eV": 1.33, "dft_eV": 1.35, "difference_as_percent_of_the_gap": 0.5}, "(0/−1)": {"VASP_eV": 3.8, "dft_eV": 3.8, "difference_as_percent_of_the_gap": 0.1}, "(−1/−2)": {"VASP_eV": 5.25, "dft_eV": 5.26, "difference_as_percent_of_the_gap": 0.2}}, "formation_energy_from_the_elements_in_mid_gap": {"VASP_eV": 15.44, "dft_eV": 15.41, "difference_as_percent": -0.2}, "search_by_charge": {"+2": "It found no state more than 0.05 eV lower.", "+1": "It found no state more than 0.05 eV lower.", "0": "It found no state more than 0.05 eV lower.", "−1": "It found no state more than 0.05 eV lower.", "−2": "It found no state more than 0.05 eV lower."}}, "g0w0": {"method": "Our DFT code ran G₀W₀ from r²SCAN, without spin–orbit coupling, on the host's own cell, with a k-mesh of 6×6×6, and on the defect's closed shells, with the supercell's 128 sites and one k-point. A closed shell's quasiparticle gives the level with the atoms held, and our own code corrects that for the cell's size, taking its charge as a point. VASP's energy of the relaxation that follows is added where an electron leaves, and subtracted where one arrives. A level that takes several electrons at once is the mean of its steps. These levels weren't converged in the cell's size or checked against measurements, and a d or f level can depend strongly on the functional from which G₀W₀ starts.", "host's_gap_eV": 5.78, "levels": {"(+2/+1)": {"r²SCAN's_level_as_percent_of_HSE06's_gap": 11, "G₀W₀'s_level_above_its_valence_band_eV": 0.71, "as_percent_of_its_gap": 12, "steps": [{"from_charge": 2, "to_charge": 1, "G₀W₀'s_level_with_the_atoms_held_eV": 0.99, "r²SCAN's_relaxation_energy_eV": 0.3, "change_in_a_larger_supercell_eV": 0.02}]}, "(+1/0)": {"r²SCAN's_level_as_percent_of_HSE06's_gap": 25, "G₀W₀'s_level_above_its_valence_band_eV": 1.53, "as_percent_of_its_gap": 26, "steps": [{"from_charge": 0, "to_charge": 1, "G₀W₀'s_level_with_the_atoms_held_eV": 1.18, "r²SCAN's_relaxation_energy_eV": 0.34, "change_in_a_larger_supercell_eV": 0.01}]}, "(0/−1)": {"r²SCAN's_level_as_percent_of_HSE06's_gap": 72, "G₀W₀'s_level_above_its_valence_band_eV": 4.09, "as_percent_of_its_gap": 71, "steps": [{"from_charge": 0, "to_charge": -1, "G₀W₀'s_level_with_the_atoms_held_eV": 4.36, "r²SCAN's_relaxation_energy_eV": 0.2, "change_in_a_larger_supercell_eV": -0.07}]}, "(−1/−2)": {"r²SCAN's_level_as_percent_of_HSE06's_gap": 99, "doubt": "Our DFT code warned of this quasiparticle, or it mixes several of r²SCAN's orbitals.", "G₀W₀'s_level_above_its_valence_band_eV": 5.66, "as_percent_of_its_gap": 98, "steps": [{"from_charge": -2, "to_charge": -1, "G₀W₀'s_level_with_the_atoms_held_eV": 5.52, "r²SCAN's_relaxation_energy_eV": 0.16, "further_fall_to_the_orientation_as_found_eV": 0.13, "note": "That relaxation is to the final state as relaxed again from its copy nearest the initial structure. The further fall is probably an artefact of this supercell and its k-point. It enters the level as a relaxation does, since the larger supercell's change counts from the orientation as found.", "change_in_a_larger_supercell_eV": -0.16}]}}}}, "HSE06": {"method": {"name": "HSE06 supercell at one k-point, with the atoms relaxed from where r²SCAN left them after a search in PBEsol, and corrected for its size, with r²SCAN's changes of energy in a larger supercell of 280 atoms", "program": "Our DFT code, after the semilocal runs in VASP 6.6.1, with our own scripts for the search, the relaxations and the size correction", "known_error": "As it's run here, against 9 measured levels of interstitials (all in Si or Ge), this method was 0.13 eV off on average, or 12% of the gap (28% at worst), where guessing mid-gap is 26% off. Any that it didn't find in the gap (2) count as at its edge. That missed our pass mark, since it lacked over a fifth of the levels. It gave no value for 1 more. The tests of the method as it's run here weren't blind: the calculation, and our rules for which values count, were refined after results on those cases had been seen, though nothing was fitted to them."}, "values": {"host_band_gap_eV": 5.3, "stable_charges": [2, 1, 0, -1], "transition_levels": [{"charges": "+2/+1", "above_valence_band_eV": 0.32, "below_conduction_band_eV": 4.98}, {"charges": "+1/0", "above_valence_band_eV": 1.3, "below_conduction_band_eV": 4.0}, {"charges": "0/-1", "above_valence_band_eV": 3.76, "below_conduction_band_eV": 1.54}]}}, "DD-RSH-CAM": {"method": {"name": "DD-RSH-CAM supercell at one k-point, with the atoms relaxed from where r²SCAN left them after a search in PBEsol, and corrected for its size, with r²SCAN's changes of energy in a larger supercell of 280 atoms", "program": "Our DFT code, after the semilocal runs in VASP 6.6.1, with our own scripts for the search, the relaxations and the size correction", "known_error": "As it's run here, against 9 measured levels of interstitials (all in Si or Ge), this method was 0.23 eV off on average, or 20% of the gap (54% at worst), and mostly too high, where guessing mid-gap is 26% off. Any that it didn't find in the gap (2) count as at its edge. That missed our pass mark, since it lacked over a fifth of the levels. It gave no value for 1 more. The tests of the method as it's run here weren't blind: the calculation, and our rules for which values count, were refined after results on those cases had been seen, though nothing was fitted to them."}, "values": {"host_band_gap_eV": 5.56, "stable_charges": [2, 1, 0, -1, -2], "transition_levels": [{"charges": "+2/+1", "above_valence_band_eV": 0.41, "below_conduction_band_eV": 5.15}, {"charges": "+1/0", "above_valence_band_eV": 1.59, "below_conduction_band_eV": 3.97}, {"charges": "0/-1", "above_valence_band_eV": 3.85, "below_conduction_band_eV": 1.71}, {"charges": "-1/-2", "above_valence_band_eV": 5.51, "below_conduction_band_eV": 0.05}], "capture_of_a_carrier": {"charge_before": -1, "captures": "hole", "zero_phonon_line_eV": 3.85, "relaxation_energy_eV": 0.16, "mean_phonon_energy_meV": 94, "huang_rhys_factor": null, "classical_barrier_to_nonradiative_capture_eV": 21.34, "emission_peak_if_radiative_eV": 3.69, "emission_width_at_300_K_eV": 0.3}}}}, "formation_energy_from_the_elements_in_mid_gap": {"about": "The guest comes from its element at 0 K, and any atom that it replaces returns to its own, so no compound limits their chemical potentials. The Fermi level is in the middle of HSE06's gap, and each method has its own lowest charge there. The elements have r²SCAN's structures and magnetic orders in each method, but for weak moments and moves worth under 0.05 eV, and any change that r²SCAN found in a larger supercell is added in each. Unless it's noted otherwise, the r²SCAN and rev-vdW-DF2 values are VASP's, shifted by our DFT code's difference from it on single points in r²SCAN. The HSE06 value comes from the same code and supercells as its levels, with no dispersion forces. The rev-vdW-DF2 value comes from single points in VASP on r²SCAN's structures and spins, at each charge within 0.5 eV of the lowest in r²SCAN. HSE06's and rev-vdW-DF2's formation energies haven't been checked against measurements. HSE06's value rests on elemental Cr, and a hybrid is poorly suited to a magnetic metal.", "r²SCAN": {"program": "VASP, shifted towards our DFT code", "charge": 0, "energy_eV": 15.41}, "HSE06": {"program": "our DFT code", "charge": 0, "energy_eV": 15.71, "by_charge_with_fermi_level_at_valence_band_top_eV": {"+2": 14.09, "+1": 14.41, "0": 15.71, "−1": 19.47}}, "rev-vdW-DF2": {"program": "VASP, shifted towards our DFT code", "charge": 0, "energy_eV": 14.78}, "agreement": {"on_the_sign": "they agree", "spread_eV": 0.93, "spread_as_percent_of_the_mean_size": 6}}, "explaining_quantities": {"about": "These are for the first supercell, and the charges that came out stable, except those whose energy is only an estimate. Each functional relaxes from the last one's structure, and stops once it's predicted to gain under 8 meV more (16 in r²SCAN, after its first step), so distances may be a few hundredths of an Å off its own minimum, or still the last one's. One k-point can split bonds that should be equal, by as much as 6% for a soft centre in a narrow gap, and so a splitting of that size doesn't show a real distortion. A guest's move off its site may be false too. Orbitals are Kohn–Sham ones at the supercell's one k-point, which misses the band edges, and count from that functional's own valence-band top with no correction for the cell's charge, so they aren't transition levels. The nearest atoms needn't all be bonded.", "host_band_edges_on_r²SCAN's_structure_with_the_mean_potentials_aligned": {"r²SCAN": {"valence_band_top_eV": 0.0, "conduction_band_bottom_eV": 4.33}, "HSE06": {"valence_band_top_eV": -0.6, "conduction_band_bottom_eV": 4.7}}, "host_static_permittivity_in_r²SCAN_principal_values": [5.8, 5.8, 5.8], "r²SCAN": {"moments_and_shares": "within VASP's atomic spheres", "by_charge": {"+2": {"nearest_atoms_Å": {"C": [1.74, 1.74, 1.74, 1.79, 1.89, 1.89, 1.89, 2.01, 2.0, 2.0]}, "largest_move_of_a_host_atom_Å": 0.34, "the_cell's_moment_μB": 0, "highest_filled_orbital": {"eV": -0.49, "percent_on_the_guest": 8}, "lowest_empty_orbital": {"eV": 1.14, "percent_on_the_guest": 45}}, "+1": {"nearest_atoms_Å": {"C": [1.73, 1.73, 1.79, 1.82, 1.88, 1.9, 1.9, 1.98, 2.02, 2.02]}, "largest_move_of_a_host_atom_Å": 0.47, "the_cell's_moment_μB": 1, "moment_on_the_guest_μB": 0.65, "highest_filled_orbital": {"eV": 0.13, "percent_on_the_guest": 28}, "lowest_empty_orbital": {"eV": 1.13, "percent_on_the_guest": 56}}, "0": {"nearest_atoms_Å": {"C": [1.72, 1.76, 1.77, 1.8, 1.9, 1.91, 1.94, 1.98, 1.98, 2.01]}, "largest_move_of_a_host_atom_Å": 0.42, "the_cell's_moment_μB": 0, "highest_filled_orbital": {"eV": 0.82, "percent_on_the_guest": 48}, "lowest_empty_orbital": {"eV": 3.03, "percent_on_the_guest": 52}}, "-1": {"nearest_atoms_Å": {"C": [1.76, 1.76, 1.77, 1.83, 1.87, 1.9, 1.9, 1.98, 2.0, 2.04]}, "largest_move_of_a_host_atom_Å": 0.45, "the_cell's_moment_μB": 1, "moment_on_the_guest_μB": 0.47, "highest_filled_orbital": {"eV": 2.96, "percent_on_the_guest": 52}, "lowest_empty_orbital": {"eV": 3.94, "percent_on_the_guest": 51}}, "-2": {"is_settled": false, "nearest_atoms_Å": {"C": [1.75, 1.77, 1.79, 1.86, 1.88, 1.9, 1.9, 1.97, 1.98, 2.03]}, "largest_move_of_a_host_atom_Å": 0.43, "the_cell's_moment_μB": 0, "highest_filled_orbital": {"eV": 3.64, "percent_on_the_guest": 42}, "lowest_empty_orbital": {"eV": 4.33, "percent_on_the_guest": 48}}}}, "HSE06": {"moments_and_shares": "Hirshfeld's and Voronoi's, in our DFT code", "by_charge": {"+2": {"nearest_atoms_Å": {"C": [1.74, 1.74, 1.74, 1.79, 1.9, 1.9, 1.9, 1.99, 1.99, 1.99]}, "largest_move_of_a_host_atom_Å": 0.33, "the_cell's_moment_μB": 0, "highest_filled_orbital": {"eV": -0.51, "percent_on_the_guest": 4}, "lowest_empty_orbital": {"eV": 1.94, "percent_on_the_guest": 32}}, "+1": {"nearest_atoms_Å": {"C": [1.73, 1.73, 1.8, 1.82, 1.89, 1.9, 1.9, 1.97, 2.0, 2.01]}, "largest_move_of_a_host_atom_Å": 0.47, "the_cell's_moment_μB": 1, "moment_on_the_guest_μB": 0.69, "highest_filled_orbital": {"eV": 0.11, "percent_on_the_guest": 20}, "lowest_empty_orbital": {"eV": 2.26, "percent_on_the_guest": 38}}, "0": {"nearest_atoms_Å": {"C": [1.72, 1.76, 1.77, 1.8, 1.9, 1.9, 1.94, 1.97, 1.98, 2.0]}, "largest_move_of_a_host_atom_Å": 0.42, "the_cell's_moment_μB": 0, "highest_filled_orbital": {"eV": 0.8, "percent_on_the_guest": 34}, "lowest_empty_orbital": {"eV": 4.11, "percent_on_the_guest": 31}}, "-1": {"nearest_atoms_Å": {"C": [1.76, 1.76, 1.78, 1.84, 1.88, 1.89, 1.9, 1.97, 2.0, 2.04]}, "largest_move_of_a_host_atom_Å": 0.46, "the_cell's_moment_μB": 1, "moment_on_the_guest_μB": 0.54, "highest_filled_orbital": {"eV": 2.96, "percent_on_the_guest": 35}, "lowest_empty_orbital": {"eV": 5.05, "percent_on_the_guest": 24}}}}, "DD-RSH-CAM": {"moments_and_shares": "Hirshfeld's and Voronoi's, in our DFT code", "by_charge": {"+2": {"nearest_atoms_Å": {"C": [1.73, 1.73, 1.74, 1.8, 1.9, 1.9, 1.9, 1.99, 1.99, 1.99]}, "largest_move_of_a_host_atom_Å": 0.32, "the_cell's_moment_μB": 0, "highest_filled_orbital": {"eV": -0.52, "percent_on_the_guest": 4}, "lowest_empty_orbital": {"eV": 2.38, "percent_on_the_guest": 31}}, "+1": {"nearest_atoms_Å": {"C": [1.72, 1.72, 1.81, 1.82, 1.89, 1.9, 1.91, 1.96, 2.0, 2.0]}, "largest_move_of_a_host_atom_Å": 0.46, "the_cell's_moment_μB": 1, "moment_on_the_guest_μB": 0.79, "highest_filled_orbital": {"eV": 0.14, "percent_on_the_guest": 20}, "lowest_empty_orbital": {"eV": 2.87, "percent_on_the_guest": 34}}, "0": {"nearest_atoms_Å": {"C": [1.71, 1.76, 1.77, 1.8, 1.9, 1.9, 1.94, 1.97, 1.97, 1.99]}, "largest_move_of_a_host_atom_Å": 0.41, "the_cell's_moment_μB": 0, "highest_filled_orbital": {"eV": 0.7, "percent_on_the_guest": 32}, "lowest_empty_orbital": {"eV": 4.6, "percent_on_the_guest": 27}}, "-1": {"nearest_atoms_Å": {"C": [1.76, 1.76, 1.76, 1.86, 1.86, 1.86, 1.88, 1.97, 2.05, 2.05]}, "largest_move_of_a_host_atom_Å": 0.5, "the_cell's_moment_μB": 1, "moment_on_the_guest_μB": 0.7, "highest_filled_orbital": {"eV": 2.58, "percent_on_the_guest": 36}, "lowest_empty_orbital": {"eV": 5.53, "percent_on_the_guest": 29}}, "-2": {"nearest_atoms_Å": {"C": [1.77, 1.81, 1.82, 1.83, 1.87, 1.88, 1.9, 1.99, 2.03, 2.04]}, "largest_move_of_a_host_atom_Å": 0.47, "the_cell's_moment_μB": 2, "moment_on_the_guest_μB": 1.21, "highest_filled_orbital": {"eV": 3.53, "percent_on_the_guest": 27}, "lowest_empty_orbital": {"eV": 5.75, "percent_on_the_guest": 11}}}}}, "structure": {"host": {"relaxed_in": "r²SCAN", "relaxed_by": "our DFT code", "origin_choice": 2, "cell": {"a": 3.56}, "sites": [["C", "8a", 0.125, 0.125, 0.125]], "starting_structure": "a measured one from the Crystallography Open Database"}, "defect_in_r²SCAN": {"supercell_vectors_Å": [[7.119, -7.119, 0.0], [7.119, 0.0, 7.119], [0.0, -7.119, 7.119]], "the_16_nearest_atoms_from_the_guest_by_charge_Å": {"+2": [["C", 1.13, -0.7, 1.13], ["C", 1.13, 1.13, -0.7], ["C", -0.71, 1.13, 1.13], ["C", -1.03, -1.04, -1.04], ["C", -1.89, -0.12, -0.12], ["C", -0.12, -0.12, -1.89], ["C", -0.13, -1.89, -0.13], ["C", 0.12, 2.0, 0.12], ["C", 0.12, 0.12, 2.0], ["C", 2.0, 0.12, 0.12], ["C", 0.92, -0.87, -2.64], ["C", 0.92, -2.64, -0.87], ["C", -0.87, -2.64, 0.92], ["C", -0.87, 0.92, -2.64], ["C", -2.64, 0.92, -0.87], ["C", -2.64, -0.87, 0.92]], "+1": [["C", 1.09, 1.16, -0.68], ["C", 1.09, -0.69, 1.16], ["C", -0.82, -1.13, -1.12], ["C", -0.95, 1.09, 1.1], ["C", -1.85, 0.22, 0.22], ["C", -0.09, -0.14, -1.89], ["C", -0.08, -1.89, -0.13], ["C", 1.97, 0.16, 0.16], ["C", 0.07, 2.01, 0.13], ["C", 0.07, 0.12, 2.01], ["C", -0.88, 0.93, -2.6], ["C", -0.88, -2.6, 0.94], ["C", 0.96, -0.84, -2.63], ["C", 0.96, -2.64, -0.83], ["C", -2.64, -0.78, 1.0], ["C", -2.65, 1.0, -0.78]], "0": [["C", 1.06, 1.12, -0.77], ["C", 1.13, -0.73, 1.14], ["C", -1.04, 1.13, 0.88], ["C", -0.8, -1.12, -1.16], ["C", -0.05, -1.89, -0.2], ["C", -1.89, 0.23, 0.11], ["C", -0.05, -0.14, -1.94], ["C", 0.2, 0.0, 1.97], ["C", 1.97, 0.1, 0.1], ["C", 0.05, 2.01, 0.02], ["C", -0.85, -2.62, 0.86], ["C", -2.64, -0.79, 0.92], ["C", -0.81, -0.84, 2.71], ["C", -0.86, 0.91, -2.67], ["C", -2.66, 0.98, -0.89], ["C", 0.97, -2.65, -0.91]], "-1": [["C", 1.08, 1.21, -0.69], ["C", 1.12, -0.68, 1.18], ["C", -0.8, -1.1, -1.14], ["C", -1.03, 1.18, 0.94], ["C", -0.06, -1.87, -0.17], ["C", -1.87, 0.27, 0.18], ["C", -0.05, -0.14, -1.89], ["C", 1.97, 0.15, 0.13], ["C", 0.18, 0.06, 1.99], ["C", 0.05, 2.03, 0.09], ["C", -0.85, -2.58, 0.9], ["C", -2.63, -0.75, 0.97], ["C", -0.85, 0.94, -2.62], ["C", 0.97, -2.62, -0.87], ["C", 0.96, -0.83, -2.66], ["C", 2.73, -0.78, -0.81]], "-2, not settled": [["C", 0.68, 1.15, -1.14], ["C", 1.09, -0.8, 1.14], ["C", -1.25, 1.09, 0.68], ["C", -1.25, -1.06, -0.88], ["C", 1.87, -0.06, 0.18], ["C", 0.14, -0.04, 1.89], ["C", -0.28, -1.87, -0.18], ["C", -0.04, 0.18, -1.96], ["C", -0.13, 1.98, -0.12], ["C", -2.03, 0.03, -0.07], ["C", 2.58, -0.86, -0.88], ["C", 0.74, -2.63, -0.96], ["C", -0.93, -0.84, 2.63], ["C", 2.62, 0.96, 0.88], ["C", 0.79, -0.81, -2.73], ["C", 0.78, 2.73, 0.83]]}}}, "notes": {"on all the methods": ["Charges from +4 to −4 were calculated, in a supercell of 128 atoms whose images lie 10.1 Å apart. There, at one mean-value k-point, away from Γ, VASP relaxed 151 defect structures with PBEsol, and then, with r²SCAN, the best at each charge that the defect held. A relaxation stops, often at its first step in the second functional, once it is predicted to gain under 4 meV more in the first or 8 meV in the second (16 after its first step), and that gain is counted. One that runs out of steps may have up to 50 meV left. The size correction (after Kumagai and Oba) uses a static permittivity of 5.8. An earlier best structure at each such charge was also relaxed further in PBEsol, towards a tolerance of 0.2 meV. Where PBEsol left other forms near the best there, the lowest few were relaxed in r²SCAN too. That stage found no clearly lower state that is counted.", "Only its likeliest places and some random ones were calculated, so a lower one may have been missed.", "A guest that takes a host atom's site, and leaves that atom between the others, can count as this defect too, but the search often misses such forms. The values aren't compared with those of the two as separate defects, which may cost less.", "Only the nearest neighbours are listed, so longer bonds may be left out.", "Every value leaves out spin–orbit coupling, which in r²SCAN hardly changes the host's gap.", "The host was relaxed with its symmetry kept. On a coarser k-mesh that both codes took, VASP's gap with the supercell's PAW files differs from our DFT code's in HSE06 by −0.018 eV (−0.3%), and in DD-RSH-CAM by −0.009 eV (−0.2%).", "DD-RSH-CAM's share of exact exchange comes from the electronic permittivity in r²SCAN, and wasn't made self-consistent. Fitted to the screening in the random-phase approximation on r²SCAN's bands, its inverse range is 1.68 Å⁻¹.", "The search can still miss a lower structure. In 91 settled defects of a random sample, twelve further random starting structures at each charge that they held lowered the least energy at some Fermi level by over 0.1 eV in 11, in r²SCAN's first supercell. The median of those falls was 0.4 eV (17% of the gap), and the largest 1.9 eV. Counting unstable charges too, 27 of 424 states fell by over 0.1 eV. This record's search had one more round than was tested there, and how often that still misses a structure wasn't measured.", "To scale any error here, 0.1 eV is 1.9% of this crystal's gap in HSE06. The tests and other runs of ours that the methods' notes cite mostly used earlier builds of the programs."], "on r²SCAN": ["Aligned by the mean electrostatic potential, HSE06's valence-band top lies 0.60 eV below r²SCAN's, and its conduction-band bottom 0.38 eV above r²SCAN's, whose gap is 4.33 eV with the supercell's settings. Unless it is said below, a deep level stays put while those edges move, so its depth changes by that edge's shift.", "With r²SCAN, VASP also relaxed the states that are stable or nearly so in a larger supercell, of 280 atoms whose images lie 12.8 Å apart, and corrected them likewise. That changed their energies by −0.27 eV at +2, −0.24 eV at +1, −0.23 eV at 0, −0.30 eV at −1 and −0.46 eV at −2. The results include those changes, while the structures and the relaxation that follows a capture are the first cell's. Any other charge takes the change of the nearest one that was repeated. Counting from the valence-band top, the first cell alone gave (+2/+1) at 0.58 eV; (+1/0) at 1.32 eV; (0/−1) at 3.87 eV. A still larger cell might move (−1/−2) and the formation energy by up to as much again, either way.", "At a charge of +2, it has 10 C at 1.74 to 2.01 Å. At a charge of +1, with one unpaired electron and 62% of the atoms' spin on one Cr, it has 10 C at 1.73 to 2.02 Å. At a charge of 0, it has 10 C at 1.72 to 2.01 Å. At a charge of −1, with one unpaired electron and 51% of the atoms' spin on one Cr, it has 10 C at 1.76 to 2.04 Å. At a charge of −2, it has 10 C at 1.75 to 2.03 Å.", "From its element at 0 K, whatever else that would form, it costs 0.08 eV less.", "At a charge of −1 the defect can capture a hole from the valence-band top, which frees 3.80 eV. That makes the band 0.30 eV wide at half its height in the cold, and 0.30 eV at 300 K. The two states' parabolas cross 24.5 eV up, which is the classical barrier to capture without light. Any error in HSE06's gap passes into these energies. Stiff modes rule the phonons' mean energy, so the Huang–Rhys factor is a lower bound. This isn't the light of a transition within Cr's own d or f shells, which wasn't calculated. In our tests of an earlier version of this method in GaN, emission peaks were 0.15 to 0.9 eV too low, or 4 to 26% of its gap.", "Where Cr has a partly filled d or f shell, its levels are less sure, since r²SCAN misplaces such a shell. The spin isn't settled, since in the first supercell, with two unpaired electrons the charge of −2 lies only about 0.03 eV higher than with none. That near the conduction-band bottom, and at so high a charge, (−1/−2) may not lie in the gap at all, given the error of the correction for the cell's size.", "With the Fermi level at the valence-band top, the formation energy is 30.88 eV at a charge of −3 and 38.92 eV at −4. By these runs those charges are never stable, and in a larger cell the defect may not keep them.", "The size correction reaches 1.9 eV in the first supercell, so the energy at a charge of +2 is less sure. The level (−1/−2) lies inside r²SCAN's own conduction band, and would leave the gap if it moved with that edge to HSE06's. HSE06 often makes so wide a gap too narrow, by a few tenths of an eV or, in the widest, by over 2 eV, so levels may lie further from one edge or both than is given, and one just inside the true gap may be missed. The edges' error also passes into the formation energies of charged states, and of those with a shallow or localised carrier.", "The chemical potentials rest on energies at 0 K in r²SCAN, by our DFT code, of the elements, the host and any competing phases, each relaxed within its symmetry and searched for lower magnetic states in small cells. Those phases were picked from lists of known and predicted crystals by earlier calculations and learned potentials' estimates, so one may have been missed. Unmeasured cells that seem to be only the host with a little of the guest weren't counted."], "on HSE06": ["Our DFT code then relaxed the perfect cell and eight of the defect's structures in HSE06, on the same lattice. The perfect cell's atoms hardly moved. The valence-band top is the perfect cell's highest level, moved by HSE06's step from its k-point to the true top, and the gap of 5.3 eV is HSE06's by our DFT code.", "At each structure's end our DFT code searched for a lower electronic state, with the net spin free. The atoms were held in that search, so it can miss a state that is lower only once they have moved. For the states that count it found none more than 0.03 eV lower.", "With r²SCAN, VASP also relaxed the states that are stable or nearly so in a larger supercell, of 280 atoms whose images lie 12.8 Å apart, and corrected them likewise. That changed their energies by −0.27 eV at +2, −0.24 eV at +1, −0.23 eV at 0, −0.30 eV at −1 and −0.46 eV at −2. HSE06 wasn't run in that cell, and its energies at those charges are given the same changes. A still larger cell might move a level by up to as much again, either way. Any other charge takes the change of the nearest one that was repeated.", "Counting from the valence-band top, the study from r²SCAN's energies, in the same gap, has (+2/+1) at 0.60 eV; (+1/0) at 1.33 eV; (0/−1) at 3.80 eV; (−1/−2) at 5.25 eV.", "At a charge of +2, it has 10 C at 1.74 to 1.99 Å. At a charge of +1, with one unpaired electron and 66% of the atoms' spin on one Cr, it has 10 C at 1.73 to 2.01 Å. At a charge of 0, it has 10 C at 1.72 to 2.00 Å. At a charge of −1, with one unpaired electron and 53% of the atoms' spin on one Cr, it has 10 C at 1.76 to 2.04 Å.", "The defect's own relaxation in HSE06 gained 0.02 eV at +2, 0.02 eV at +1, 0.02 eV at 0, 0.03 eV at −1, 0.03 eV at −2, 0.03 eV at −3 and 0.04 eV at −4.", "That makes the band 0.30 eV wide at half its height in the cold, and 0.31 eV at 300 K. The two states' parabolas cross 22.3 eV up, which is the classical barrier to capture without light. Any error in HSE06's gap passes into these energies. Stiff modes rule the phonons' mean energy, so the Huang–Rhys factor is a lower bound. This isn't the light of a transition within Cr's own d or f shells, which wasn't calculated. This hybrid's light, as it's calculated here, wasn't checked against measurement.", "Where Cr has a partly filled d or f shell, its levels are less sure, since its starting structures and spins come from semilocal functionals, and a hybrid too can misplace such a shell.", "HSE06 often makes so wide a gap too narrow, by a few tenths of an eV or, in the widest, by over 2 eV, so levels may lie further from one edge or both than is given, and one just inside the true gap may be missed."], "on DD-RSH-CAM": ["Our DFT code then relaxed the perfect cell and eight of the defect's structures in DD-RSH-CAM, on the same lattice. The perfect cell's atoms hardly moved. The valence-band top is the perfect cell's highest level, moved by DD-RSH-CAM's step from its k-point to the true top, and the gap of 5.6 eV is DD-RSH-CAM's by our DFT code. DD-RSH-CAM's share of exact exchange falls from 100% at short range to 17% at long range, which is the inverse of the crystal's electronic permittivity, and is half way between at 0.3 Å.", "At each structure's end our DFT code searched for a lower electronic state, with the net spin free. The atoms were held in that search, so it can miss a state that is lower only once they have moved. For the states that count it found none more than 0.03 eV lower.", "With r²SCAN, VASP also relaxed the states that are stable or nearly so in a larger supercell, of 280 atoms whose images lie 12.8 Å apart, and corrected them likewise. That changed their energies by −0.27 eV at +2, −0.24 eV at +1, −0.23 eV at 0, −0.30 eV at −1 and −0.46 eV at −2. DD-RSH-CAM wasn't run in that cell, and its energies at those charges are given the same changes. A still larger cell might move a level by up to as much again, either way. Any other charge takes the change of the nearest one that was repeated.", "As the Fermi level rises through the gap, the defect's charge goes from +2 to +1, then 0, then −1, then −2. (+2/+1) lies 0.41 eV above the valence-band top and 5.15 eV below the conduction-band bottom. (+1/0) lies 1.59 eV above the valence-band top and 3.97 eV below the conduction-band bottom. (0/−1) lies 3.85 eV above the valence-band top and 1.71 eV below the conduction-band bottom. (−1/−2) lies 5.51 eV above the valence-band top and 0.05 eV below the conduction-band bottom.", "Counting from the valence-band top, the study from r²SCAN's energies, in HSE06's gap of 5.3 eV, has (+2/+1) at 0.60 eV; (+1/0) at 1.33 eV; (0/−1) at 3.80 eV; (−1/−2) at 5.25 eV. That puts (+2/+1) 4.69 eV, (+1/0) 3.97 eV, (0/−1) 1.50 eV and (−1/−2) 0.05 eV below HSE06's conduction-band bottom.", "At a charge of +2, it has 10 C at 1.73 to 1.99 Å. At a charge of +1, with one unpaired electron and 69% of the atoms' spin on one Cr, it has 10 C at 1.72 to 2.00 Å. At a charge of 0, it has 10 C at 1.71 to 1.99 Å. At a charge of −1, with one unpaired electron and 64% of the atoms' spin on one Cr, it has 10 C at 1.76 to 2.05 Å. At a charge of −2, with two unpaired electrons and 58% of the atoms' spin on one Cr, it has 10 C at 1.77 to 2.04 Å.", "The defect's own relaxation in DD-RSH-CAM gained 0.05 eV at +2, 0.03 eV at +1, 0.03 eV at 0, 0.11 eV at −1, 0.03 eV at −2, 0.04 eV at −3 and 0.03 eV at −4.", "At a charge of −1 the defect can capture a hole from the valence-band top, which frees 3.85 eV. The atoms then move, by 1.5 amu^½ Å in mass-weighted distance, and give 0.16 eV to phonons, so the emission peaks at 3.69 eV. By the forces that set off that motion, the phonons' mean energy is 94 meV. That makes the band 0.29 eV wide at half its height in the cold, and 0.30 eV at 300 K. The two states' parabolas cross 21.3 eV up, which is the classical barrier to capture without light. Any error in DD-RSH-CAM's gap passes into these energies. Stiff modes rule the phonons' mean energy, and far softer ones the atoms' motion, so that Huang–Rhys factor can't be trusted. This isn't the light of a transition within Cr's own d or f shells, which wasn't calculated. This hybrid's light, as it's calculated here, wasn't checked against measurement.", "Where Cr has a partly filled d or f shell, its levels are less sure, since its starting structures and spins come from semilocal functionals, and a hybrid too can misplace such a shell. That near the conduction-band bottom, and at so high a charge, (−1/−2) may not lie in the gap at all, given the error of the correction for the cell's size."]}, "run_times": ["HSE06 single point, with a search for lower states, in our DFT code, 2 runs (128 to 129 atoms): 94 to 159 s each on 8 vCPUs (AMD EPYC, Intel Xeon).", "HSE06 relaxation, with a search for lower states, in our DFT code, 9 runs (128 to 129 atoms): 114 to 2,004 s each on 8 vCPUs (AMD EPYC, Intel Xeon).", "HSE06 band edges of the host in our DFT code (2 atoms): 4 s on 16 vCPUs (AMD EPYC).", "DD-RSH-CAM single point, with a search for lower states, in our DFT code, 2 runs (128 to 129 atoms): 202 to 410 s each on 8 vCPUs (AMD EPYC, Intel Xeon).", "DD-RSH-CAM relaxation, with a search for lower states, in our DFT code, 9 runs (128 to 129 atoms): 118 to 2,737 s each on 8 vCPUs (AMD EPYC, Intel Xeon).", "DD-RSH-CAM band edges of the host in our DFT code (2 atoms): 6 s on 16 vCPUs (AMD EPYC).", "HSE06 single point of a reference in our DFT code (2 atoms): 29 s on 8 vCPUs (AMD EPYC).", "r²SCAN single point, with a search for lower states, in our DFT code, 6 runs (128 to 129 atoms): 49 to 251 s each on 8 vCPUs (AMD EPYC, Intel Xeon).", "r²SCAN single point of a reference in our DFT code (2 atoms): 8 s on 8 vCPUs (AMD EPYC).", "G₀W₀ of the host in our DFT code (2 atoms): 6 s on 16 vCPUs (AMD EPYC).", "G₀W₀ of a doped supercell in our DFT code, 3 runs (129 atoms): 51 to 66 s each on 16 vCPUs (AMD EPYC, Intel Xeon)."]}